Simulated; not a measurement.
{"formula": "LaRhAl4", "space_group": "Pmma", "property": "relaxed structure and formation energy", "method": {"name": "r²SCAN", "program": "dft", "known_error": "On alloys and other crystals with few anions or none in our tests, it missed measured formation enthalpies by 0.05 eV per atom and volumes by 1.5% on average. Its competing phases and elements may have used any of our builds. Put on one zero, their energies agreed within 0.13 meV per atom in nine of ten, but about one magnetic run in fifty ended in another state."}, "notes": ["A learned potential took the relaxation's first steps, and DFT finished it. No distortion of lower symmetry was looked for, except any that an order of spins or orbitals brings, so the crystal may be unstable against one.", "The hull is built from a list of measured and predicted phases of these elements, in the same method. Most of those were relaxed by a learned potential and then loosely by DFT, which in a few left the potential's cell as it was.", "In our tests the cohesive energies of 22 transition metals missed by 0.4 eV per atom on average, and a compound carries its elements' errors in proportion.", "The states at the Fermi level are averaged over about 0.1 eV.", "A label such as Al1 counts that element's sites, in the structure's order.", "The formation energy is relative to double hcp La, fcc Rh and fcc Al.", "Our list of phases has no other structure of this formula, so none was compared."], "structure": {"cell": {"a": 7.777, "b": 4.168, "c": 7.077}, "sites": [["La", "2e", 0.25, 0, 0.3804], ["Rh", "2e", 0.25, 0, 0.8117], ["Al", "2a", 0, 0, 0], ["Al", "2f", 0.25, 0.5, 0.0444], ["Al", "4j", 0.0663, 0.5, 0.7058]], "relaxed_in": "r²SCAN", "before_relaxation": {"source": "a calculated one from the Open Quantum Materials Database", "space_group": "Pmma", "cell": {"a": 7.802, "b": 4.188, "c": 7.081}, "sites": [["La", "2e", 0.25, 0, 0.3787], ["Rh", "2e", 0.25, 0, 0.8087], ["Al", "2a", 0, 0, 0], ["Al", "2f", 0.25, 0.5, 0.0442], ["Al", "4j", 0.0651, 0.5, 0.7]]}}, "values": {"formation_energy_eV_per_atom": -0.733, "energy_above_hull_meV_per_atom": 22, "cohesive_energy_eV_per_atom": 4.69, "band_gap_eV": 0.0, "states_at_fermi_level_per_eV_per_atom": 0.22, "unenhanced_sommerfeld_coefficient_mJ_per_K2_per_mol_of_atoms": 0.52, "density_g_per_cm3": 5.06, "volume_Å3_per_atom": 19.12, "magnetic_order": "none", "dimensions_of_bonding": 3, "is_polar": false, "nearest_neighbours_Å": {"Rh–Al": 2.36, "La–Rh": 3.05}, "neighbours": {"La": "1 Rh at 3.05 Å and 12 Al at 3.16 to 3.42 Å", "Rh": "8 Al (2 at 2.36, 4 at 2.64 and 2 at 2.66 Å) and 1 La at 3.05 Å", "Al1": "2 Rh at 2.36 Å (180° apart), 8 Al (4 at 2.87 and 4 at 2.99 Å) and 2 La at 3.32 Å [distorted cuboctahedron]", "Al2": "2 Rh at 2.66 Å, 8 Al (2 at 2.79, 4 at 2.87 and 2 at 3.03 Å) and 2 La at 3.16 Å [distorted cuboctahedron]", "Al3": "2 Rh at 2.64 Å, 6 Al at 2.79 to 3.09 Å and 4 La (2 at 3.28 and 2 at 3.42 Å)"}, "lowest_mixture_of_other_formulas": [{"formula": "La2Rh3Al9", "space_group": "Cmcm", "share_of_atoms": 0.778, "formation_energy_eV_per_atom": -0.833, "structure_is_from": "the Materials Project"}, {"formula": "LaAl3", "space_group": "P6_3/mmc", "share_of_atoms": 0.222, "formation_energy_eV_per_atom": -0.481, "structure_is_from": "the Materials Project"}], "energy_above_that_mixture_meV_per_atom": 22}, "notes_on_the_results": {"notes": ["The relaxed crystal is itself among the listed phases, one built by analogy with a form of LaCoAl₄.", "No lower state came from starting with parallel or opposed spins.", "Its electrons could fill whole bands, but these overlap the next by at least 0.73 eV."]}, "run_times": {"relaxation_and_ground_state": ["The learned potential PET-MAD, first guess at the structure, which DFT may not use (12 atoms): 18 s on 4 vCPUs (AMD EPYC).", "r²SCAN single point, 6 runs (12 atoms): from 8 s (144 k-points, light settings) to 22 s (144 k-points, spin-polarised, light settings) on 4 vCPUs (AMD EPYC), summing to 1.7 min.", "r²SCAN single point, 5 runs: from 8 s (12 atoms, 400 k-points) to 16 s (24 atoms, 72 k-points, spin-polarised, light settings) on 16 vCPUs (AMD EPYC), summing to 59 s.", "r²SCAN relaxation (12 atoms, 168 k-points, 6 steps): 11 s on 16 vCPUs (AMD EPYC).", "r²SCAN single point with band energies (12 atoms, 224 k-points, bands at 198 k-points): 7 s on 16 vCPUs (AMD EPYC).", "Together these used 28 vCPU-minutes."]}}